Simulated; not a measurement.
{"formula": "C25H28O4", "space_group": "P1", "property": "band gap under pressure", "method": {"name": "r²SCAN+rVV10, from cells of slightly less and more volume with the shape and atoms relaxed, at 0 K", "program": "dft", "known_error": "In our tests of r²SCAN on nine mostly stiff crystals without moments, the gap's dE/d ln V was on average 1.0 eV from the measured one and its dE/dP 7 meV per GPa, though a soft crystal's error per GPa can be many times that."}, "notes": ["Its molecules, chains or layers are only weakly bound to one another, so the modulus, and any slope per GPa, is rough.", "The remaining notes are on the crystal's structure and ground state.", "In a crystal of molecules, the gap in r²SCAN+rVV10 was typically 35 to 45% narrower than by G₀W₀ in our tests."], "caution": "Some of these results are doubtful; see the notes after them.", "structure": {"cell": {"a": 5.554, "b": 10.006, "c": 10.077, "alpha": 61.82, "beta": 81.55, "gamma": 77.89}, "sites": [["C", "1a", 0, 0, 0], ["C", "1a", -0.0038, 0.6138, 0.6686], ["C", "1a", 0.0425, 0.8669, 0.1347], ["C", "1a", 0.0798, 0.5807, 0.8213], ["C", "1a", 0.1938, 0.0501, 0.8939], ["C", "1a", 0.1996, 0.5775, 0.5711], ["C", "1a", 0.2211, 0.7056, 0.801], ["C", "1a", 0.2428, 0.4223, 0.8868], ["C", "1a", 0.2792, 0.7826, 0.1657], ["C", "1a", 0.2514, 0.2644, 0.3369], ["C", "1a", 0.3237, 0.6372, 0.3114], ["C", "1a", 0.2904, -0.0028, 0.3698], ["C", "1a", 0.3503, 0.3696, 0.3733], ["C", "1a", 0.4077, 0.4743, 0.6216], ["C", "1a", 0.4302, 0.967, 0.9241], ["C", "1a", 0.4509, 0.399, 0.7813], ["C", "1a", 0.4723, 0.8339, 0.0593], ["C", "1a", 0.4272, 0.1126, 0.3729], ["C", "1a", 0.5184, 0.3241, 0.4775], ["C", "1a", 0.5148, 0.0513, 0.5319], ["C", "1a", 0.5846, 0.5901, 0.3629], ["C", "1a", 0.5917, 0.4423, 0.5099], ["C", "1a", 0.6336, 0.1639, 0.5495], ["C", "1a", 0.6471, 0.1382, 0.2576], ["C", "1a", 0.8545, 0.5791, 0.9286], ["H", "1a", 0.0777, 0.2401, 0.4049], ["H", "1a", 0.1286, 0.3333, 0.918], ["H", "1a", 0.1026, 0.8179, 0.7561], ["H", "1a", 0.157, 0.1534, 0.7883], ["H", "1a", 0.1306, -0.0225, 0.4503], ["H", "1a", 0.206, 0.3237, 0.2185], ["H", "1a", 0.2816, 0.6825, 0.9093], ["H", "1a", 0.324, 0.4001, 0.9891], ["H", "1a", 0.2276, 0.037, 0.2574], ["H", "1a", 0.3842, 0.7125, 0.724], ["H", "1a", 0.3551, 0.0261, 0.6131], ["H", "1a", 0.4124, 0.8872, 0.3998], ["H", "1a", 0.5842, 0.0049, 0.8438], ["H", "1a", 0.6581, 0.7715, 0.0798], ["H", "1a", 0.6329, 0.6823, 0.3778], ["H", "1a", 0.5881, 0.1763, 0.1447], ["H", "1a", 0.6459, 0.9445, 0.5632], ["H", "1a", 0.7122, 0.5727, 0.2772], ["H", "1a", 0.7744, 0.3996, 0.5555], ["H", "1a", 0.7472, 0.224, 0.2521], ["H", "1a", 0.75, 0.4897, 0.948], ["H", "1a", 0.7329, 0.6899, 0.8829], ["H", "1a", 0.7771, 0.0313, 0.2876], ["H", "1a", 0.8172, 0.0668, 0.9772], ["H", "1a", 0.8552, 0.5435, 0.6873], ["H", "1a", 0.9128, 0.5576, 0.0371], ["H", "1a", 0.8918, 0.8299, 0.2177], ["H", "1a", 0.912, 0.7343, 0.6071], ["O", "1a", 0.1499, 0.6582, 0.4238], ["O", "1a", 0.2494, 0.5179, 0.2907], ["O", "1a", 0.649, 0.3183, 0.8298], ["O", "1a", 0.8192, 0.1217, 0.6217]], "relaxed_in": "r²SCAN+rVV10", "starting_structure": "a measured one from the Crystallography Open Database"}, "values": {"gap_slope_with_pressure_meV_per_GPa": -57.5, "gap_slope_with_log_volume_eV": 0.75, "least_direct_gap_slope_with_log_volume_eV": 0.54, "hydrostatic_bulk_modulus_GPa": 13.1}, "ground_state": {"method": "r²SCAN+rVV10", "program": "dft", "energy_above_hull_meV_per_atom": 150, "band_gap_eV": 3.39, "magnetic_order": "none"}, "notes_on_the_results": {"notes": ["With 2% less and more volume (steps of 0.02 in ln V), and the shape and atoms relaxed, the pressure changes by +0.29 and −0.24 GPa, which is a bulk modulus of 13.1 GPa. Each 1% of volume changes a by 0.41%, b by 0.29% and c by 0.43%, and the angles too.", "The r²SCAN+rVV10 gap changes by −15 meV when squeezed and by +15 meV when stretched, so dE/d ln V is 0.75 eV and dE/dP is −57.5 meV per GPa.", "The least direct gap changes by −11 meV when squeezed and by +10 meV when stretched, so its dE/d ln V is 0.54 eV and its dE/dP is −41.2 meV per GPa.", "A slope of under 1 eV in the volume is within the method's error, so even its sign is unsure.", "The remaining notes are on the crystal's structure and ground state.", "Its volume ends 6% smaller than in the measured structure from which it began. The calculation leaves out thermal and zero-point expansion."]}, "run_times": {"this_property": ["r²SCAN+rVV10 relaxation in a fixed cell, 11 runs (57 atoms, 96 k-points): from 60 s (1 step) to 3.5 min (9 steps) on 16 vCPUs (Intel Xeon), summing to 25 min.", "r²SCAN+rVV10 single point with band energies, 3 runs (57 atoms, 24 k-points): from 19 s (bands at 49 k-points) to 41 s (bands at 80 k-points) on 16 vCPUs (Intel Xeon), summing to 85 s.", "Together these used 7.1 vCPU-hours."]}}